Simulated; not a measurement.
{"formula": "V6SiAs", "space_group": "Pm-3", "property": "relaxed structure and formation energy", "method": {"name": "r²SCAN", "program": "dft", "known_error": "On alloys and other crystals with few anions or none in our tests, it missed measured formation enthalpies by 0.05 eV per atom and volumes by 1.5% on average. Its competing phases and elements may have used any of our builds. Put on one zero, their energies agreed within 0.13 meV per atom in nine of ten, but about one magnetic run in fifty ended in another state."}, "notes": ["A learned potential took the relaxation's first steps, and DFT finished it. No distortion of lower symmetry was looked for, except any that an order of spins or orbitals brings, so the crystal may be unstable against one.", "The hull is built from a list of measured and predicted phases of these elements, in the same method. Most of those were relaxed by a learned potential and then loosely by DFT, which in a few left the potential's cell as it was.", "In our tests the cohesive energies of 22 transition metals missed by 0.4 eV per atom on average, and a compound carries its elements' errors in proportion.", "The states at the Fermi level are averaged over about 0.1 eV.", "The formation energy is relative to bcc V, diamond Si and black As (not its usual form).", "Our list of phases has no other structure of this formula, so none was compared."], "values": {"formation_energy_eV_per_atom": -0.526, "energy_above_hull_meV_per_atom": 0, "cohesive_energy_eV_per_atom": 4.97, "band_gap_eV": 0.0, "states_at_fermi_level_per_eV_per_atom": 1.11, "unenhanced_sommerfeld_coefficient_mJ_per_K2_per_mol_of_atoms": 2.63, "density_g_per_cm3": 6.56, "volume_Å3_per_atom": 12.92, "magnetic_order": "none", "dimensions_of_bonding": 3, "is_polar": false, "nearest_neighbours_Å": {"V–V": 2.3, "V–Si": 2.61, "V–As": 2.64}, "neighbours": {"V": "10 V (1 at 2.30, 1 at 2.40 and 8 at 2.87 Å), 2 Si at 2.61 Å and 2 As at 2.64 Å", "Si": "12 V at 2.61 Å [icosahedron]", "As": "12 V at 2.64 Å [AsV₁₂ icosahedron]"}, "lowest_mixture_of_other_formulas": [{"formula": "V12Si3As", "space_group": "Pmmm", "share_of_atoms": 0.667, "formation_energy_eV_per_atom": -0.517, "structure_is_by_analogy": true}, {"formula": "V3As", "space_group": "Pm-3n", "share_of_atoms": 0.333, "formation_energy_eV_per_atom": -0.527, "structure_is_from": "the Materials Project"}], "energy_above_that_mixture_meV_per_atom": -6}, "structure": {"cell": {"a": 4.693}, "sites": [["V", "6f", 0.2445, 0, 0.5], ["Si", "1a", 0, 0, 0], ["As", "1b", 0.5, 0.5, 0.5]], "relaxed_in": "r²SCAN", "before_relaxation": {"source": "a calculated one, made by putting other elements into a structure from the Materials Project or the Crystallography Open Database and relaxing it with the learned potential PET-OMat", "space_group": "Pm-3", "cell": {"a": 4.72}, "sites": [["V", "6f", 0.2455, 0, 0.5], ["Si", "1a", 0, 0, 0], ["As", "1b", 0.5, 0.5, 0.5]]}}, "notes_on_the_results": {"notes": ["The relaxed crystal is itself among the listed phases, one from OQMD.", "No lower state came from starting with parallel or opposed spins."]}, "run_times": {"relaxation_and_ground_state": ["The learned potential PET-OMat, first guess at the structure, which DFT may not use (8 atoms): 7 s on 4 vCPUs (Intel Xeon).", "r²SCAN single point, 8 runs (8 atoms): from 4 s (5×5×5 k-mesh, spin-polarised) to 29 s (864 k-points) on 4 vCPUs, summing to 97 s.", "r²SCAN single point, 3 runs (16 atoms, spin-polarised, light settings): from 6 s to 14 s (both of those: 6×6×6 k-mesh) on 16 vCPUs, summing to 28 s.", "r²SCAN relaxation (8 atoms, 432 k-points, 7 steps): 14 s on 4 vCPUs (Intel Xeon 6975P-C).", "r²SCAN single point with band energies (8 atoms, 432 k-points, bands at 121 k-points): 7 s on 4 vCPUs (AMD EPYC 9R45).", "Together these used 16 vCPU-minutes."]}}